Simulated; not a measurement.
{"formula": "CuMnFeO4", "space_group": "P4_122", "property": "effective masses", "method": {"name": "r²SCAN+U without spin–orbit coupling or phonons, as the bare bands' conductivity masses, averaged over each edge's carriers at 300 K", "program": "The DFT code and BoltzTraP2 26.3.1", "known_error": "We have no test on magnets, whose masses depend strongly on the functional and the U."}, "notes": ["A carrier's mass is the harmonic mean over directions.", "The distance to the next band is the least at one k-point, among the states within 0.1 eV of the edge.", "A density-of-states mass is that of one band with both spins which would hold as many carriers.", "The moments are held in their order, which a real crystal may have lost at 300 K. Another order, even of nearly the same energy, can halve or double a heavy mass.", "These masses can depend strongly on the U, and with the same U two codes differed by a quarter in one of our tests. Real carriers in such a crystal may hop as small polarons, which are left out.", "Coordinates of k are in the reciprocal axes of the conventional cell.", "The remaining notes are on the crystal's structure and ground state.", "r²SCAN binds monovalent Cu in oxides too weakly against divalent Cu and the metal, by about 0.1 eV for each Cu atom in our test against measurement. So it makes Cu₂O unstable against CuO and Cu, though the real one is stable.", "r²SCAN+U can choose the wrong magnetic order, or give one to a crystal that really has none."], "caution": "Some of these results are doubtful; see the notes after them.", "values": {"electron_mass_mₑ": 2.0, "electron_masses_by_direction_mₑ": {"in the ab plane": 4.5, "along c": 0.98}, "electron_density_of_states_mass_mₑ": 4.0, "effective_density_of_conduction_states_at_300_K_per_cm3": 2e+20, "conduction_bottom_at": "near k = (0, 0, 0.29)", "distance_to_the_next_conduction_band_of_its_spin_eV": 0.0, "distance_to_the_conduction_bottom_of_the_other_spin_eV": 1.63, "hole_mass_mₑ": 2.1, "hole_masses_by_direction_mₑ": {"in the ab plane": 2.2, "along c": 1.9}, "hole_density_of_states_mass_mₑ": 1.8, "effective_density_of_valence_states_at_300_K_per_cm3": 5.8e+19, "valence_top_at": "Γ", "distance_to_the_next_valence_band_of_its_spin_eV": 0.0, "distance_to_the_valence_top_of_the_other_spin_eV": 0.54}, "structure": {"cell": {"a": 5.918, "c": 8.353}, "sites": [["Cu", "4c", 0.25, 0.25, 0.375], ["Mn", "4a", 0, 0.2469, 0], ["Fe", "4b", 0.5, 0.2469, 0], ["O", "8d", 0.0194, 0.24, 0.7667], ["O", "8d", 0.2399, 0.469, 0.9928]], "relaxed_in": "r²SCAN+U (U = 1.7 eV on Mn and 2.5 eV on Fe)", "starting_structure": "a calculated one from the Open Quantum Materials Database"}, "ground_state": {"method": "r²SCAN+U", "program": "dft", "energy_above_hull_meV_per_atom": 43, "magnetic_order": "ferrimagnetic"}, "notes_on_the_results": {"notes": ["The gap of these bands, 0.11 eV, is well under HSE06's, 0.72, but HSE06 can overstate the gaps of such compounds, so either may be the nearer.", "The real crystal may be a metal, without these band edges.", "The remaining notes are on the crystal's structure and ground state.", "The crystal has moments on Cu, which has no U, and in our tests on such compounds so narrow a gap in r²SCAN+U was typically a seventh of HSE06's."]}, "run_times": {"this_property": ["r²SCAN+U single point with band energies, 6 runs (28 atoms, 150 k-points, spin-polarised): from 39 s (bands at 30 k-points) to 3.4 min (bands at 320 k-points) on 16 vCPUs (AMD EPYC), summing to 13 min.", "BoltzTraP2, band interpolation and Boltzmann transport (28 atoms, 12 bands, 684 irreducible k-points): 22 s on 4 vCPUs (Intel Xeon).", "Together these used 3.4 vCPU-hours."]}}